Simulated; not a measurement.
{"formula": "PbHf3O8", "space_group": "P2", "property": "electric field gradients and quadrupole couplings", "method": {"name": "r²SCAN", "program": "dft", "known_error": "In our tests on 74 crystals, 83 quadrupole couplings of various elements lay typically 10% from the measured ones, and within 25% four times in five, though small ones can be far off."}, "notes": ["The gradients are for atoms at rest. Vzz is the tensor's principal value of largest size. A coupling is the size of eQVzz/h, for the isotope's tabulated quadrupole moment Q (Stone, IAEA, INDC(NDS)-0833, 2021). A site's number counts its element's sites in the structure's order.", "Spin–orbit coupling is left out, which can move the gradients at and beside Pb and Hf. In our tests it moved some heavy elements' by next to nothing, and Bi's in Bi₂Se₃ by over half.", "We haven't compared a gradient at Pb with measurement, so the known error doesn't cover it.", "The remaining notes are on the crystal's structure and ground state.", "The gap in r²SCAN is typically 20 to 30% too narrow, by our tests."], "values": {"sites": {"Pb": {"Vzz_1e21_V_per_m2": 8.75, "asymmetry": 0.55}, "Hf1": {"Vzz_1e21_V_per_m2": 15.1, "asymmetry": 0.62, "isotope": "177Hf", "quadrupole_coupling_size_MHz": 1231, "highest_NQR_line_MHz": 253}, "Hf2": {"Vzz_1e21_V_per_m2": -14.2, "asymmetry": 0.62, "isotope": "177Hf", "quadrupole_coupling_size_MHz": 1158, "highest_NQR_line_MHz": 238}, "Hf3": {"Vzz_1e21_V_per_m2": 10.7, "asymmetry": 0.57, "isotope": "177Hf", "quadrupole_coupling_size_MHz": 875, "highest_NQR_line_MHz": 181}, "O1": {"Vzz_1e21_V_per_m2": 4.37, "asymmetry": 0.72, "Vzz_axis": "towards a neighbouring Pb", "isotope": "17O", "quadrupole_coupling_size_MHz": 2.71, "highest_NQR_line_MHz": 0.75}, "O2": {"Vzz_1e21_V_per_m2": 6.8, "asymmetry": 0.52, "Vzz_axis": "towards a neighbouring Pb", "isotope": "17O", "quadrupole_coupling_size_MHz": 4.21, "highest_NQR_line_MHz": 1.21}, "O3": {"Vzz_1e21_V_per_m2": -1.93, "asymmetry": 0.35, "Vzz_axis": "at 86° to its shortest bond (to Hf)", "isotope": "17O", "quadrupole_coupling_size_MHz": 1.19, "highest_NQR_line_MHz": 0.35}, "O4": {"Vzz_1e21_V_per_m2": 8.62, "asymmetry": 0.3, "Vzz_axis": "towards a neighbouring Pb", "isotope": "17O", "quadrupole_coupling_size_MHz": 5.34, "highest_NQR_line_MHz": 1.57}}}, "structure": {"cell": {"a": 4.947, "b": 5.796, "c": 5.268, "beta": 90.31}, "sites": [["Pb", "1a", 0, 0, 0], ["Hf", "1b", 0, 0.3672, 0.5], ["Hf", "1c", 0.5, 0.4997, 0], ["Hf", "1d", 0.5, 0.8568, 0.5], ["O", "2e", 0.229, 0.2899, 0.8204], ["O", "2e", 0.2303, 0.0771, 0.3386], ["O", "2e", 0.2748, 0.5732, 0.3234], ["O", "2e", 0.2794, 0.7762, 0.8207]], "relaxed_in": "r²SCAN", "starting_structure": "a calculated one from the Alexandria database"}, "ground_state": {"method": "r²SCAN", "program": "dft", "energy_above_hull_meV_per_atom": 35, "magnetic_order": "none"}, "notes_on_the_results": {"notes": ["By Löwdin's projections, O1's p orbital along the axis of Vzz holds 1.60 electrons, and the two across it 1.71 each on average; O2's p orbital along the axis of Vzz holds 1.56 electrons, and the two across it 1.73 each on average; O4's p orbital along the axis of Vzz holds 1.52 electrons, and the two across it 1.74 each on average. These counts move charge from anions to cations, so they compare only between sites with like neighbours, and to about 0.03 electron. In our tests such counts followed large changes of a gradient, but not always those of about 10%."]}, "run_times": {"this_property": ["r²SCAN single point with electric field gradients (12 atoms, 250 k-points): 44 s on 4 vCPUs (Intel Xeon).", "r²SCAN single point (12 atoms, 250 k-points): 66 s on 4 vCPUs (Intel Xeon).", "Together these used 7.3 vCPU-minutes."]}}